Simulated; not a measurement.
{"formula": "KLi2VCl6", "space_group": "R-3", "property": "refractive index and optical absorption", "method": {"name": "r²SCAN+U+rVV10 by independent particles, moved to HSE06's gap, without excitons, local fields, phonons or spin–orbit coupling", "program": "dft", "known_error": "We have no test on magnets, and in our tests on 54 other crystals with direct gaps over 1.2 eV, it missed the refractive index measured below the gap by 3% on average."}, "notes": ["In a magnet one shift for all transitions is crude, and those within an ion's own shell, which colour many such crystals, are missing.", "The onsets share the error of HSE06's gap. In our tests on 44 magnetic insulators of 3d metals, HSE06 missed the measured gap, mostly an edge of absorption, by 0.7 eV on average, and was usually too wide.", "Coordinates of k are in the reciprocal axes of the conventional cell.", "The remaining notes are on the crystal's structure and ground state.", "In our tests on five chlorides and bromides, the gap in r²SCAN with a U was up to 1.5 eV too narrow.", "r²SCAN+U+rVV10 can choose the wrong magnetic order, or give one to a crystal that really has none."], "caution": "Some of these results are doubtful; see the notes after them.", "values": {"refractive_index_at_long_wavelengths": 1.68, "electronic_permittivity": 2.83, "refractive_index_at_589_nm": 1.71, "refractive_index_at_589_nm_by_polarisation": {"across c": 1.72, "along c": 1.7}, "birefringence_at_long_wavelengths": 0.021, "birefringence_at_589_nm": 0.025, "abbe_number": 29, "onset_of_direct_absorption_at_1_per_μm_eV": 3.13, "onset_above_band_gap_eV": 0.16, "onset_of_direct_absorption_at_10_per_μm_eV": 5.73, "direct_absorption_at_589_nm_per_μm": 0, "efficiency_of_an_ideal_solar_cell_0.5_μm_thick_by_direct_absorption_percent": 1.2}, "structure": {"cell": {"a": 6.24, "c": 21.698}, "sites": [["K", "3a", 0, 0, 0], ["Li", "6c", 0, 0, 0.1712], ["V", "3b", 0, 0, 0.5], ["Cl", "18f", -0.0009, 0.3155, 0.5627]], "relaxed_in": "r²SCAN+U+rVV10 (U = 1 eV on V)", "starting_structure": "a calculated one from the Alexandria database"}, "ground_state": {"method": "r²SCAN+U+rVV10", "program": "dft", "energy_above_hull_meV_per_atom": 13, "magnetic_order": "ferromagnetic", "kind_of_order_is_decided_in_this_method": false}, "notes_on_the_results": {"notes": ["Every transition is moved up by 1.46 eV, which makes the least direct gap 3.08 eV, as in HSE06. The band gap in HSE06 is 2.97 eV, and without phonons nothing is absorbed between the two.", "The transition across r²SCAN+U+rVV10's least direct gap, at the zone-boundary point k = (0.5, 0, 0.5), is forbidden or nearly so: its Kane energy 2|p|²/m is under 0.01 eV. No transition at that point up to 3.0 eV higher has a mean Kane energy of 1 eV.", "Some polarisation reaches 1 per μm at 3.12 eV, but from 3.35 to 3.97 eV none does, and only at 4.20 eV do they all. By axis, it is first reached at 3.12 eV across c and 4.20 eV along c. In between, the strongest absorption falls back to 0.00 per μm, at 3.58 eV.", "Up to 10 eV, the mean ε₂, smoothed by 0.1 eV, has 5 peaks, of which the lowest in energy and the most prominent are 0.60 at 4.7 eV, 1.9 at 6.3 eV, 2.7 at 7.4 eV and 1.6 at 8.3 eV.", "Sunlight (AM1.5G) offers 2.0 mA/cm² above the band gap of 2.97 eV, of which a film 500 nm thick on a mirror, with no reflection at its front, absorbs 0.5 by direct transitions. With only the radiative loss of a perfect absorber with that gap, a film's efficiency would be 1.2%.", "A weaker band lies below the main absorption, and the onset at 1 per μm may be either's.", "The remaining notes are on the crystal's structure and ground state.", "The magnetic order is undecided, since the lowest states are too close to rank with confidence.", "The gap depends on the order: in r²SCAN+U+rVV10 and on the same k-points, another state, with opposed spins and no net moment, has a gap that is 0.14 eV wider."]}, "run_times": {"this_property": ["HSE06 single point (10 atoms, 32 k-points, spin-polarised): 15 s on 16 vCPUs (Intel Xeon).", "r²SCAN+U+rVV10 single point with independent-particle optics (10 atoms, 200 k-points, 87 bands, k·p interpolation between the k-points, spin-polarised): 42 s on 16 vCPUs (Intel Xeon).", "r²SCAN+U+rVV10 single point with independent-particle optics (10 atoms, 200 k-points, 1 k-point for the optics, 23 empty bands, spin-polarised): 25 s on 16 vCPUs (Intel Xeon).", "Together these used 22 vCPU-minutes."]}}